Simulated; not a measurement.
{"formula": "GeOSe", "space_group": "C2", "property": "band gap", "method": {"name": "HSE06, without phonons or spin–orbit coupling, but for the values that name the coupling", "program": "dft", "known_error": "In our tests on 150 semiconductors to which it gave 1 to 4 eV, HSE06 missed the measured gap by 0.3 eV on average, and was up to about 1 eV too narrow in ionic ones."}, "notes": ["HSE06's band edges were sought on its k-mesh, at points where the ground state's bands lie at or near their edges, and where its own levels pointed to a narrower gap. So a place that symmetry doesn't fix is usually taken from those bands, and is only rough.", "Coordinates of k are in the reciprocal axes of the conventional cell."], "structure": {"cell": {"a": 10.067, "b": 4.913, "c": 6.09, "beta": 118.37}, "sites": [["Ge", "4c", 0.1476, 0, 0.499], ["O", "4c", 0.1943, 0.3475, 0.4983], ["Se", "4c", 0.0964, 0.9234, 0.8353]], "relaxed_in": "r²SCAN+rVV10", "starting_structure": "a calculated one from the Alexandria database"}, "values": {"band_gap_eV": 2.62, "gap_type": "indirect", "valence_top_at": "zone-boundary point k = (1, 0, 0)", "conduction_bottom_at": "near k = (0.58, 0, −0.6)", "least_direct_gap_eV": 2.97, "least_direct_gap_at": "near k = (0.57, 0, −0.65)", "band_gap_with_spin_orbit_eV": 2.61}, "ground_state": {"method": "r²SCAN+rVV10", "program": "dft", "energy_above_hull_meV_per_atom": 141, "band_gap_eV": 1.9, "magnetic_order": "none"}, "notes_on_the_results": {"notes": ["The gap with spin–orbit coupling is HSE06's, less the 0.01 eV that the coupling takes from the gap in r²SCAN on this structure.", "The remaining notes are on the crystal's structure and ground state.", "The crystal's relaxation began in space group P1 with 6 atoms in the primitive cell, and ended within 0.03 Å of the higher symmetry of space group C2.", "Another structure of this formula, one from Alexandria in space group P2_1/c, lies 37 meV per atom below the crystal."]}, "run_times": {"this_property": ["HSE06 single point with band energies (6 atoms, 80 k-points, bands at 4 k-points): 18 s on 16 vCPUs (AMD EPYC).", "r²SCAN single point, 2 runs (6 atoms): 10 s (80 k-points) and 30 s (294 k-points) on 4 vCPUs (AMD EPYC).", "r²SCAN single point with band energies, 3 runs (6 atoms, 80 k-points): from 13 s (bands at 15 k-points) to 18 s (bands at 246 k-points) on 4 vCPUs (AMD EPYC), summing to 47 s.", "r²SCAN+SOC single point with band energies (6 atoms, 80 k-points, with a search for the band edges over many further k-points): 18 s on 16 vCPUs (AMD EPYC).", "Together these used 15 vCPU-minutes.", "Of these, the runs added for a study of the band edges with spin–orbit coupling (methods run: r²SCAN, r²SCAN+SOC) used 11 vCPU-minutes.", "A calculation may also rest on runs that weren't added for it."]}}